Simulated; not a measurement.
{"formula": "RbNdTe2", "space_group": "R-3m", "property": "refractive index and optical absorption", "method": {"name": "r²SCAN+rVV10 by independent particles, moved to HSE06's gap, without excitons, local fields, phonons or spin–orbit coupling", "program": "our DFT code"}, "notes": ["If p, d or f levels of Te form a band edge, spin–orbit coupling mixes them, which can shrink the spread between polarisations. The 4f electrons of Nd are held in the core, so every transition from or to them is missing, and the real crystal can absorb light below these onsets.", "The onsets share the error of HSE06's gap. In our tests on six semiconductors with 4f electrons in the core, HSE06's gap was narrower than the measured one, mostly an edge of absorption, by 0.35 eV on average and by up to 0.6.", "Coordinates of k are in the reciprocal axes of the conventional cell.", "The remaining notes are on the crystal's structure and ground state.", "Nd is calculated as trivalent, with its 4f electrons held in the core, so their moment and levels are left out. Its PAW file is pslibrary's, regenerated with an added f projector that was set by agreement with VASP.", "The gap in r²SCAN+rVV10 is typically 20 to 30% too narrow, by our tests.", "With spin–orbit coupling a gap in r²SCAN+rVV10 is usually too narrow, so it needn't be nearer the real one than the gap without.", "The ground state's values with spin–orbit coupling are our DFT code's without it, plus the changes that VASP finds in r²SCAN, since our DFT code can't add it with our PAW files that hold 4f electrons in the core."], "caution": "Some of these results are doubtful; see the notes after them.", "values": {"refractive_index_at_long_wavelengths": 2.47, "electronic_permittivity": 6.12, "refractive_index_at_589_nm": 2.79, "refractive_index_at_589_nm_by_polarisation": {"across c": 2.89, "along c": 2.58}, "birefringence_at_long_wavelengths": 0.165, "birefringence_at_589_nm": 0.306, "abbe_number": null, "onset_of_direct_absorption_at_1_per_μm_eV": 2.69, "onset_above_band_gap_eV": 0.78, "onset_of_direct_absorption_at_10_per_μm_eV": 2.81, "direct_absorption_at_589_nm_per_μm": 0, "efficiency_of_an_ideal_solar_cell_0.5_μm_thick_by_direct_absorption_percent": 5.9}, "structure": {"cell": {"a": 4.608, "c": 25.35}, "sites": [["Rb", "3a", 0, 0, 0], ["Nd", "3b", 0, 0, 0.5], ["Te", "6c", 0, 0, 0.2361]], "relaxed_in": "r²SCAN+rVV10", "starting_structure": "a measured one from the Crystallography Open Database"}, "ground_state": {"method": "r²SCAN+rVV10", "program": "our DFT code", "energy_above_hull_meV_per_atom": 0, "magnetic_order_without_4f_moments": "none"}, "notes_on_the_results": {"notes": ["Every transition is moved up by 0.44 eV, which makes the least direct gap 2.69 eV, as in HSE06. The band gap in HSE06 is 1.91 eV, and without phonons nothing is absorbed between the two.", "The transition across r²SCAN+rVV10's least direct gap, at the zone-boundary point k = (0, 0.5, 1), is allowed: its Kane energy 2|p|²/m is 2.05 eV, as a mean over polarisations (3.1 across c and 0.00 along c). Another strong transition lies only 0.14 eV higher, and isn't counted.", "Some polarisation reaches 1 per μm at 2.69 eV, and at 2.78 eV all of them do, a spread of 0.10 eV. By axis, it is first reached at 2.69 eV across c and 2.78 eV along c.", "Up to 10 eV, the mean ε₂, smoothed, has peaks of 11 at 3.1 eV and 8.9 at 5.7 eV.", "The mean index rises by 0.4462 from 656 to 486 nm, for an Abbe number of 4.0, which doesn't count, since the crystal absorbs at or near those wavelengths.", "Sunlight (AM1.5G) offers 16.8 mA/cm² above the band gap of 1.91 eV, of which a film 500 nm thick on a mirror, with no reflection at its front, absorbs 4.1 by direct transitions. With only the radiative loss of a perfect absorber with that gap, a film's efficiency would be 5.9%. With so indirect a gap a real film also absorbs with a phonon's help, as silicon does, and could be far more efficient.", "Spin–orbit coupling, which is left out, narrows the least direct gap by an estimated 0.21 eV, and may move the onsets by as much.", "The remaining notes are on the crystal's structure and ground state.", "The ground state's band edges weren't searched for again with spin–orbit coupling, so its gap with that may be too wide."], "on_the_method": {"known_error": "We have no test with 4f electrons held in the core, and in our tests on 54 other crystals with direct gaps over 1.2 eV, it missed the refractive index measured below the gap by 3% on average."}}, "run_times": {"this_property": ["Our DFT code, HSE06 single point with band energies (4 atoms, 64 k-points, bands at 2 k-points): 43 s on 16 vCPUs (AMD EPYC).", "Our DFT code, r²SCAN+rVV10 single point with independent-particle optics, 2 runs (4 atoms, 108 k-points): 12 s (1 k-point for the optics, 15 empty bands) and 99 s (32 empty bands) on 4 vCPUs (AMD EPYC).", "Together these used 19 vCPU-minutes."]}}